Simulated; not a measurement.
{"material": "amorphous SiO₂/largely crystalline HfO₂ with an oxide layer of 75% Ge and 25% Mg", "family": "dipole layers between amorphous silica and largely crystalline hafnia", "design": {"dopant": "Mg", "codopant": "Ge", "share": 75}, "added_cations_1e14_per_cm2": {"Ge": 5.44, "Mg": 1.81}, "method": "Learned potentials made this structure. NEP89 quenched the two films, and PET-MAD relaxed them, and then, with every mass set to 25 u, melted the middle of the stack at 5000 K, held it at 3200 K for 4.5 ps, cooled it to 1400 K in 9 ps and then to 100 K, and relaxed it. r²SCAN at 500 eV (PAW, Γ point, dipole correction) then relaxed it for up to 12 steps, towards 0.12 eV/Å. Atoms tagged 0 stayed where the potentials put them, and those tagged 2 moved as one body. The undoped stacks' and crystalline oxides' values were calculated beforehand in the DFT code, with the same PAW files. A threshold shift is the vacuum step of a blank, which is the same stack with a layer of HfO₂, less this stack's.", "check_against_measurements": "This method missed its check: for six elements, differences between mean shifts were 0.32 V off, where 0.25 was allowed and predicting no change gives 0.44. That supports a large change's direction, and not its size. The other quantities are unchecked. No measured shift was compared for Ge.", "limits": "There is no silicon channel, gate metal or fixed charge, and the layer was put at the interface by hand. The potentials have no explicit long-range electrostatics. PET-MAD's energies favour large dipoles more than r²SCAN's do, so it probably exaggerates differences between layers. The slab's free faces can set its gap. The melt's height is fixed by an assumed volume for each oxide, which the added thickness mostly repeats.", "note": "This is one small glass. Its step scatters from glass to glass by 0.6 to 1.2 V, depending on the layer, so only the mean of many is a prediction. A state's shares are as the DFT code divides it among the atoms, and another division would give other shares.", "zero_of_the_shifts": "The blank only adds HfO₂ to HfO₂, which should shift nothing, yet its vacuum step lies 0.26 ± 0.05 V from that of the stack with no layer, for an unknown cause. So the zero of these shifts is unsure by about that much, and those from the blank were mostly more negative than the measured ones. This layer's mean shift is negative from the blank and positive from the stack with no layer, so the calculation doesn't show which way it moves a threshold.", "threshold_shift_of_all_cells_V": {"mean": -0.193, "standard_error": 0.07, "cells": 127, "mean_from_the_stack_with_no_layer": 0.063}, "r2SCAN": {"vacuum_step_hafnia_less_silica_eV": -0.025, "slab_gap_eV": 3.572, "highest_filled_state_shares": {"O": 0.95, "Si": 0.0, "Hf": 0.03, "Ge": 0.01, "Mg": 0.01}, "lowest_empty_state_shares": {"O": 0.58, "Si": 0.07, "Hf": 0.11, "Ge": 0.22, "Mg": 0.02}, "threshold_shift_V": -1.524, "largest_force_left_eV_per_angstrom": 0.087, "dopants": {"Ge": {"effective_coordination_number": 4.21, "oxygen_bond_angstrom": 1.777, "share_of_its_oxygens_on_Si": 0.21, "share_of_its_oxygens_on_Hf": 0.79}, "Mg": {"effective_coordination_number": 4.2, "oxygen_bond_angstrom": 2.008, "share_of_its_oxygens_on_Si": 0.11, "share_of_its_oxygens_on_Hf": 1.0}}, "Si_O_Si_bridges": 42, "oxygens_on_one_Si": 12, "O_O_bonds": 0}, "structure_from_the_learned_potentials": {"cell_angstrom": [10.5, 10.5, 29.0], "elements": "O O Si O O O O O O O Si O O O Si Si O O Si Si O O Si Si O O Si O Si Si O Si Si Si Si Si O Si Si O Si O Si O O O O O Si O O O O O O Si O O O O O O O Si O O Si O O O O O Hf O O Hf O O O O O Hf Hf Hf O Hf O O O O Hf O O O Hf O O Hf Hf O O O O O O O Hf O O O Hf Hf Hf O O O O O O O O Hf O O O Hf Hf Hf O Hf O Hf O O Hf O O O O Hf Hf Hf O O Ge O O O O Ge Ge O O Mg O O Ge O Mg O Ge O O O Ge O", "tags": "0101110100101101000010010111110001110000000001010000111101111101111110002112122122111122222122111122112112122111211221212211211212222112112212211111111111111111111111", "positions_angstrom": [[8.918, 8.432, 8.398], [6.415, 9.11, 13.107], [9.775, 1.052, 7.164], [7.834, 9.985, 10.141], [9.874, 8.364, 10.774], [5.783, 0.514, 11.237], [4.837, 8.443, 7.996], [9.205, 6.352, 13.165], [6.283, 1.078, 8.612], [0.777, 1.049, 6.577], [6.738, 5.148, 16.21], [5.702, 6.305, 5.567], [0.686, 0.086, 10.823], [5.074, 6.776, 10.039], [7.134, 6.383, 6.44], [2.87, 8.249, 11.117], [3.78, 4.45, 5.312], [2.109, 9.531, 5.452], [1.842, 8.138, 6.293], [5.511, 2.351, 7.966], [9.835, 9.713, 13.015], [2.535, 3.349, 7.266], [4.111, 5.93, 5.963], [7.898, 3.794, 10.384], [6.579, 3.515, 7.743], [1.638, 8.727, 12.142], [0.526, 1.405, 9.955], [2.522, 6.785, 10.587], [0.162, 9.381, 11.725], [8.506, 8.515, 9.937], [4.159, 5.885, 7.587], [8.142, 3.76, 7.465], [2.794, 3.078, 8.835], [1.259, 3.148, 12.319], [1.85, 5.319, 10.739], [9.844, 5.134, 12.331], [8.94, 2.442, 6.865], [2.239, 0.499, 6.15], [9.228, 8.556, 6.807], [8.087, 7.658, 6.038], [5.133, 6.892, 8.43], [8.111, 5.044, 6.44], [3.501, 2.99, 6.002], [4.367, 2.756, 9.035], [4.866, 2.257, 6.492], [0.317, 2.591, 11.068], [2.849, 6.98, 5.644], [6.565, 4.739, 10.454], [3.508, 9.333, 8.325], [3.264, 0.193, 7.431], [6.653, 6.576, 7.982], [2.259, 8.384, 7.862], [7.569, 7.314, 10.5], [0.291, 5.601, 11.078], [2.37, 4.279, 11.884], [6.008, 0.198, 12.82], [0.204, 7.961, 6.35], [2.21, 4.478, 9.416], [7.635, 2.201, 10.491], [1.495, 6.582, 13.82], [7.263, 0.979, 13.426], [3.869, 8.177, 12.424], [8.663, 4.085, 8.976], [6.905, 0.809, 10.1], [3.324, 9.311, 9.978], [8.656, 4.271, 11.694], [6.387, 6.282, 10.885], [1.949, 1.79, 9.302], [0.209, 4.034, 13.22], [9.102, 10.183, 6.555], [2.8, 1.732, 5.219], [9.939, 0.973, 8.784], [10.351, 8.019, 23.354], [1.796, 5.326, 20.089], [5.018, 2.666, 19.857], [6.85, 2.772, 23.357], [10.425, 6.346, 18.756], [1.603, 4.065, 23.728], [3.35, 1.296, 21.967], [7.253, 2.293, 18.849], [10.349, 9.271, 21.771], [3.35, 2.77, 23.355], [3.396, 3.967, 19.61], [10.349, 4.4, 19.498], [1.804, 0.229, 20.06], [9.851, 8.357, 19.664], [8.601, 1.626, 23.781], [3.35, 6.547, 21.969], [6.852, 6.546, 21.968], [8.599, 9.315, 23.729], [8.601, 5.434, 22.256], [8.563, 10.285, 20.182], [10.351, 6.549, 21.965], [1.599, 1.624, 23.779], [8.912, 7.118, 14.952], [3.726, 7.788, 18.378], [2.08, 4.188, 15.555], [8.039, 2.802, 17.051], [3.351, 8.02, 23.356], [5.1, 1.624, 23.78], [2.254, 7.0, 16.239], [6.664, 10.105, 18.141], [10.35, 1.298, 21.968], [5.054, 5.207, 20.128], [9.671, 3.494, 17.92], [5.101, 6.874, 23.781], [3.912, 3.528, 16.237], [6.85, 9.27, 21.772], [10.35, 4.021, 21.774], [1.48, 2.882, 19.573], [6.692, 4.071, 19.691], [5.344, 1.291, 18.397], [6.852, 8.019, 23.356], [8.373, 1.033, 16.253], [3.276, 5.134, 17.911], [5.096, 4.065, 23.729], [8.597, 4.066, 23.731], [6.974, 4.794, 17.793], [6.851, 1.297, 21.969], [5.252, 10.14, 20.147], [8.603, 6.874, 23.781], [5.1, 0.184, 22.256], [7.832, 7.907, 19.541], [8.711, 9.054, 15.358], [3.35, 4.02, 21.771], [2.521, 8.183, 14.249], [1.927, 6.671, 18.48], [1.599, 0.184, 22.253], [5.626, 2.388, 16.773], [5.1, 5.434, 22.256], [5.1, 9.314, 23.729], [8.599, 0.185, 22.256], [6.85, 4.019, 21.773], [1.566, 8.142, 19.771], [3.298, 9.273, 19.645], [1.598, 9.315, 23.727], [8.529, 4.909, 20.183], [10.219, 6.034, 15.889], [3.35, 9.269, 21.772], [10.35, 2.77, 23.357], [8.887, 0.336, 14.406], [1.6, 5.435, 22.256], [1.599, 6.874, 23.781], [5.122, 5.188, 16.012], [1.341, 0.79, 15.717], [4.52, 0.397, 13.476], [2.922, 1.569, 15.483], [2.14, 1.893, 12.845], [3.499, 0.201, 18.242], [5.374, 7.749, 13.302], [3.587, 1.838, 13.839], [6.05, 6.379, 12.493], [1.704, 9.658, 15.154], [8.4, 9.842, 17.23], [4.444, 3.242, 14.248], [0.069, 1.363, 14.706], [7.012, 9.45, 19.817], [3.336, 2.567, 17.998], [4.239, 6.785, 16.741], [4.472, 7.698, 14.808], [2.02, 1.39, 18.689], [0.911, 1.039, 17.375], [7.635, 4.028, 15.489], [7.191, 6.634, 15.718], [1.331, 5.691, 15.344], [9.984, 9.108, 17.987]]}, "structure_after_r2SCAN": {"cell_angstrom": [10.5, 10.5, 29.0], "elements": "O O Si O O O O O O O Si O O O Si Si O O Si Si O O Si Si O O Si O Si Si O Si Si Si Si Si O Si Si O Si O Si O O O O O Si O O O O O O Si O O O O O O O Si O O Si O O O O O Hf O O Hf O O O O O Hf Hf Hf O Hf O O O O Hf O O O Hf O O Hf Hf O O O O O O O Hf O O O Hf Hf Hf O O O O O O O O Hf O O O Hf Hf Hf O Hf O Hf O O Hf O O O O Hf Hf Hf O O Ge O O O O Ge Ge O O Mg O O Ge O Mg O Ge O O O Ge O", "tags": "0101110100101101000010010111110001110000000001010000111101111101111110002112122122111122222122111122112112122111211221212211211212222112112212211111111111111111111111", "positions_angstrom": [[8.918, 8.432, 8.398], [6.465, 9.124, 13.074], [9.775, 1.052, 7.164], [7.861, 10.001, 10.128], [9.895, 8.356, 10.763], [5.814, 0.527, 11.241], [4.837, 8.443, 7.996], [9.264, 6.342, 13.199], [6.283, 1.078, 8.612], [0.777, 1.049, 6.577], [6.836, 5.116, 16.215], [5.702, 6.305, 5.567], [0.74, 0.046, 10.774], [5.087, 6.775, 10.035], [7.134, 6.383, 6.44], [2.898, 8.242, 11.143], [3.78, 4.45, 5.312], [2.109, 9.531, 5.452], [1.842, 8.138, 6.293], [5.511, 2.351, 7.966], [9.844, 9.76, 12.962], [2.535, 3.349, 7.266], [4.111, 5.93, 5.963], [7.912, 3.805, 10.395], [6.579, 3.515, 7.743], [1.653, 8.7, 12.146], [0.542, 1.385, 9.952], [2.565, 6.771, 10.609], [0.199, 9.37, 11.711], [8.524, 8.524, 9.943], [4.159, 5.885, 7.587], [8.142, 3.76, 7.465], [2.794, 3.078, 8.835], [1.289, 3.118, 12.324], [1.878, 5.312, 10.756], [9.879, 5.123, 12.352], [8.94, 2.442, 6.865], [2.239, 0.499, 6.15], [9.228, 8.556, 6.807], [8.087, 7.658, 6.038], [5.133, 6.892, 8.43], [8.111, 5.044, 6.44], [3.501, 2.99, 6.002], [4.367, 2.756, 9.035], [4.866, 2.257, 6.492], [0.337, 2.555, 11.078], [2.849, 6.98, 5.644], [6.586, 4.752, 10.449], [3.508, 9.333, 8.325], [3.264, 0.193, 7.431], [6.653, 6.576, 7.982], [2.259, 8.384, 7.862], [7.575, 7.331, 10.492], [0.321, 5.594, 11.095], [2.398, 4.25, 11.876], [6.063, 0.217, 12.826], [0.204, 7.961, 6.35], [2.215, 4.477, 9.416], [7.653, 2.211, 10.481], [1.593, 6.521, 13.796], [7.32, 0.996, 13.422], [3.91, 8.184, 12.436], [8.663, 4.085, 8.976], [6.924, 0.819, 10.1], [3.332, 9.295, 9.976], [8.686, 4.279, 11.695], [6.401, 6.292, 10.886], [1.949, 1.789, 9.277], [0.239, 4.006, 13.219], [9.102, 10.183, 6.555], [2.8, 1.732, 5.219], [9.939, 0.973, 8.784], [10.452, 7.898, 23.364], [1.914, 5.237, 20.087], [5.124, 2.568, 19.842], [6.951, 2.65, 23.366], [10.532, 6.246, 18.769], [1.704, 3.944, 23.738], [3.452, 1.175, 21.977], [7.368, 2.23, 18.818], [10.45, 9.15, 21.78], [3.452, 2.649, 23.364], [3.502, 3.879, 19.62], [10.456, 4.305, 19.511], [1.887, 0.13, 20.057], [9.945, 8.282, 19.673], [8.702, 1.504, 23.791], [3.452, 6.426, 21.979], [6.953, 6.425, 21.978], [8.7, 9.193, 23.738], [8.702, 5.313, 22.266], [8.668, 10.169, 20.176], [10.453, 6.428, 21.975], [1.701, 1.502, 23.789], [9.003, 7.103, 14.997], [3.818, 7.721, 18.387], [2.141, 4.127, 15.558], [8.162, 2.8, 17.047], [3.452, 7.899, 23.366], [5.201, 1.503, 23.79], [2.369, 6.949, 16.205], [6.784, 10.032, 18.144], [10.451, 1.176, 21.978], [5.154, 5.106, 20.13], [9.809, 3.439, 17.899], [5.202, 6.753, 23.79], [3.996, 3.497, 16.272], [6.951, 9.148, 21.782], [10.451, 3.9, 21.784], [1.574, 2.788, 19.591], [6.797, 3.982, 19.706], [5.468, 1.208, 18.376], [6.953, 7.898, 23.365], [8.44, 1.014, 16.259], [3.398, 5.059, 17.897], [5.198, 3.944, 23.739], [8.698, 3.945, 23.74], [7.064, 4.718, 17.789], [6.952, 1.176, 21.978], [5.357, 10.031, 20.149], [8.704, 6.752, 23.791], [5.202, 0.063, 22.265], [7.924, 7.79, 19.542], [8.822, 9.047, 15.356], [3.451, 3.899, 21.78], [2.592, 8.127, 14.296], [2.018, 6.589, 18.499], [1.7, 0.063, 22.263], [5.691, 2.345, 16.768], [5.201, 5.313, 22.266], [5.201, 9.193, 23.739], [8.7, 0.064, 22.265], [6.951, 3.898, 21.782], [1.656, 8.057, 19.771], [3.393, 9.191, 19.658], [1.7, 9.194, 23.736], [8.634, 4.792, 20.183], [10.325, 6.017, 15.895], [3.452, 9.148, 21.781], [10.452, 2.649, 23.366], [8.939, 0.33, 14.417], [1.701, 5.314, 22.266], [1.7, 6.753, 23.79], [5.225, 5.151, 16.001], [1.408, 0.755, 15.72], [4.583, 0.413, 13.483], [2.988, 1.528, 15.484], [2.188, 1.88, 12.848], [3.61, 0.134, 18.262], [5.429, 7.769, 13.307], [3.636, 1.844, 13.849], [6.077, 6.392, 12.487], [1.76, 9.623, 15.139], [8.539, 9.835, 17.261], [4.49, 3.249, 14.248], [0.136, 1.335, 14.706], [7.108, 9.334, 19.821], [3.407, 2.5, 18.002], [4.355, 6.737, 16.767], [4.566, 7.707, 14.823], [2.118, 1.304, 18.7], [1.003, 0.939, 17.388], [7.749, 4.027, 15.471], [7.292, 6.625, 15.779], [1.422, 5.636, 15.325], [10.091, 9.0, 17.981]]}, "run_times": ["melt and quench of 2 cells with the learned potential PET-MAD, 64 runs (166 atoms): 1,960 to 6,501 s each on 4 vCPUs (AMD EPYC, Intel Xeon).", "r²SCAN relaxation, 128 runs (166 atoms): 92 to 930 s each on 16 vCPUs (AMD EPYC, Intel Xeon).", "HSE06 single point, 4 runs (166 atoms): 463 to 975 s each on 16 vCPUs (AMD EPYC, Intel Xeon)."]}